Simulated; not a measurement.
{"material": "amorphous Hf₆₀Zr₄₀ oxide", "nominal_atomic_percent": {"Hf": 20.0, "O": 66.67, "Zr": 13.33}, "how_its_cells_were_made": "The learned potential PET-MAD-S 1.6 cooled 6 melts of about 100 atoms (starting temperature 4000 to 4500 K) at 93 to 280 K/ps, with its pressure corrected to DFT's, to 45% of their starting temperature, and then to 300 K in a few ps. VASP, in r²SCAN+rVV10 without spin, then relaxed each glass's atoms and volume at 0 K. Springs kept the hot anions from pairing. So fast a quench leaves more disorder than a real glass has, and the composition may really crystallise or unmix.", "cell": "Number 1 of 6. One cell's values scatter about the glass's.", "atoms_in_the_cell": {"Hf": 20, "O": 66, "Zr": 13}, "structure": {"method": "A learned potential's quench, last relaxed in r²SCAN+rVV10 by our DFT code.", "cubic_cell_side_angstrom": 10.688, "positions_angstrom": {"Hf": [[8.22, 10.21, 4.22], [10.4, 6.91, 1.66], [4.33, 7.23, 4.75], [5.74, 9.79, 6.33], [4.81, 5.21, 10.15], [1.45, 0.05, 6.62], [8.63, 3.08, 2.38], [0.86, 1.95, 1.57], [1.14, 9.84, 3.22], [8.42, 7.82, 7.02], [5.86, 2.47, 8.27], [2.94, 4.95, 6.94], [10.43, 3.46, 6.85], [7.29, 2.21, 5.17], [9.27, 2.38, 9.93], [8.5, 0.3, 7.84], [9.34, 10.02, 1.0], [4.99, 10.53, 3.04], [0.8, 7.47, 6.44], [6.74, 8.06, 1.57]], "O": [[2.27, 3.19, 2.57], [10.49, 3.45, 2.55], [1.13, 8.21, 2.06], [10.24, 10.05, 7.32], [7.44, 9.55, 0.2], [8.68, 7.87, 1.94], [8.36, 5.2, 2.89], [6.71, 3.37, 3.54], [2.7, 1.73, 0.55], [1.2, 9.25, 5.16], [8.59, 0.71, 5.84], [1.52, 3.71, 8.02], [1.96, 8.84, 7.6], [1.89, 6.22, 8.36], [3.08, 4.2, 10.2], [6.38, 0.97, 7.09], [2.37, 4.14, 5.1], [4.69, 9.18, 4.59], [4.81, 5.44, 5.66], [4.46, 5.92, 8.22], [8.26, 3.71, 0.39], [5.4, 1.03, 1.34], [9.78, 9.85, 3.06], [2.25, 8.7, 10.15], [10.2, 7.68, 8.08], [4.03, 3.28, 7.68], [2.58, 6.71, 5.78], [4.83, 8.01, 6.78], [0.83, 1.93, 6.06], [6.67, 6.18, 0.57], [3.08, 9.83, 2.56], [7.33, 8.87, 5.49], [8.34, 1.46, 3.51], [10.23, 8.5, 0.05], [1.2, 1.13, 3.52], [9.99, 5.89, 0.0], [4.79, 9.52, 8.94], [4.21, 4.63, 2.81], [9.05, 3.62, 5.3], [3.19, 0.72, 5.9], [6.63, 3.52, 6.6], [4.99, 9.13, 1.14], [0.56, 2.93, 10.37], [5.54, 3.88, 0.85], [9.73, 7.62, 5.41], [3.17, 6.98, 3.09], [7.36, 9.34, 7.88], [6.91, 9.7, 2.79], [9.66, 4.38, 8.77], [4.58, 1.5, 9.46], [9.34, 1.52, 1.13], [0.27, 6.07, 3.48], [6.19, 0.51, 4.68], [7.68, 6.18, 5.87], [0.12, 5.4, 6.24], [7.29, 1.38, 9.48], [4.1, 7.0, 10.56], [4.15, 1.67, 3.48], [1.57, 5.76, 1.09], [6.42, 4.36, 9.03], [1.66, 0.59, 8.61], [7.49, 6.6, 8.38], [0.66, 10.66, 1.21], [5.88, 6.96, 3.16], [9.28, 2.17, 7.89], [9.67, 0.18, 9.68]], "Zr": [[3.62, 7.95, 8.61], [3.05, 8.17, 1.27], [5.77, 10.61, 10.35], [2.51, 2.18, 4.63], [6.23, 5.42, 7.07], [9.31, 5.62, 4.69], [0.5, 9.37, 9.21], [1.01, 5.01, 9.8], [8.22, 5.43, 9.88], [2.13, 5.18, 3.04], [2.66, 2.24, 9.22], [4.12, 2.68, 1.68], [6.16, 5.04, 2.53]]}}, "density": {"method": "The volume that VASP's r²SCAN+rVV10 gave after the learned potential's quench.", "known_error": "It was 4% from the measured density (root mean square) in 45 oxide glasses and dense films.", "g_per_cm3": 7.9}, "thermal_conductivity": {"method": "Calculated by the harmonic theory of Allen and Feldman, in r²SCAN+rVV10 without spin, by our plane-wave PAW DFT code. That relaxed the cell's atoms again at its volume, to 0.003 eV/Å, and found its force constants by perturbation theory, at 500 eV and Γ. They were interpolated to 4×4×4 wavevectors, with the long-ranged forces of the Born charges. A mode's diffusivity sums its couplings to the others by the heat flux, and we gave that sum's delta function a Gaussian's standard deviation of 1.1 meV, which is four spacings of the lower half of the modes. The modes have Bose–Einstein statistics, and the structure is frozen at every temperature. Anharmonicity, the long free paths of sound waves, any electrons' heat and a film's interfaces are left out.", "known_error": "It usually reads low, and it failed its check on films. For about 55 bulk oxide glasses at room temperature, it gave a median 0.8 of the measured value, and 0.65 to 1.1 for eight in ten. About a quarter of those were measured as diffusivities, which we multiplied by our own heat capacities. For 19 oxide and nitride films the median was 0.8 too, but that range was 0.5 to 1.6, and it predicted the changes between one laboratory's films no better than assuming none. In–Zn and In–Ga–Zn oxides read 0.45 to 0.75, and no oxide of Hf or Zr could be checked. Other temperatures are nearly unchecked, and the cold values can be much lower still, as Si₃N₄'s was at 100 K.", "at_300_k_w_per_m_k": 0.89, "along_x_y_and_z_at_300_k_w_per_m_k": [0.869, 0.919, 0.88], "by_temperature_w_per_m_k": {"100 K": 0.425, "150 K": 0.6, "200 K": 0.73, "250 K": 0.823, "300 K": 0.89, "400 K": 0.972, "500 K": 1.02, "600 K": 1.04}}, "dielectric_response": {"method": "Perturbation theory in r²SCAN+rVV10 by our DFT code, on a shifted 2×2×2 mesh, with the ions' part from the harmonic modes at Γ. One soft mode can dominate that part in a cell.", "known_error": "These weren't themselves checked against measurements. In 356 oxide cells both constants were a median 2% above those of a method in VASP, whose static constant erred by about 25% against measured oxides. That one was 1.6 to 1.8 times too high for five of nine films with much La or Zr, and only 0.4 to 0.6 of the four highest measured constants, those of Nb₂O₅, SrTa₂O₆, LaLuO₃ and a bismuth borate.", "electronic_dielectric_constant": 4.54, "static_dielectric_constant": 22.1, "mean_born_charges_e": {"Hf": 5.06, "O": -2.55, "Zr": 5.18}}, "notes_on_the_results": {"remarks": ["2 of the 6 melts showed Bragg peaks at first, and ended amorphous only when cooled again, faster."]}, "run_times": ["r²SCAN+rVV10 relaxation, perturbation theory with a field and Allen–Feldman sums in our DFT code (99 atoms): 713 s on 16 vCPUs (AMD EPYC)."]}